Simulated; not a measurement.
{"fragment": "HCl", "formula": "HCl", "covered_by": "Si*, 9 in the cell, or 7.3 a nm²", "face": "tetragonal MoSi₂(112)", "about": "Part of a network of reactions for the thermal atomic layer deposition of MoSi2 on itself. The slab was cut from the crystal at rev-vdW-DF2's lattice (a = 3.215, c = 7.867 Å), and is 8.3 Å thick, with its lowest 57% of atoms held and Si outermost. In rev-vdW-DF2 it had the lowest surface energy of 19 endings of 9 low-index faces that aren't polar, each in its smallest cell, at chemical potentials midway between those of the film's equilibria with its two neighbouring solids. In rev-vdW-DF2's tests of this slab with Cl, CO and an adatom, a finer k-mesh than the energies' moved an energy of adsorption by up to 0.02 eV (1.8%), a wider cell (where the site was the same) by 0.03 eV (2.3%), and more held layers by 0.09 eV (7.4%), where the percentages are of those energies' mean size. Its outer atoms shift off their symmetric places, in patterns that lie within 0.02 eV a cell of one another. The film is taken to be this form of the crystal, though it may grow in another, or be amorphous.", "method": "Plane-wave PAW DFT in our DFT code. rev-vdW-DF2 made the structures and vibrations, from starts that learned potentials proposed, and r²SCAN+rVV10, optB88-vdW and RPBE are single points on those structures. optB88-vdW is close kin to rev-vdW-DF2, so their agreement shows little. RPBE has no dispersion, so it binds large fragments too weakly, to the slab and to each other. A star marks what is adsorbed. Energies are electronic, with no zero-point energy unless they say so. PET-MAD ran with D3 dispersion. The slab is Mo24Si60, with its lowest 48 atoms held, in a cell of 1.24 nm² by 25 Å, with a dipole correction. Its k-mesh is 2×2 shifted for structures and 3×3 for energies, which are extrapolated from a Gaussian smearing of 0.2 eV. Each energy had a search for lower electronic states. rev-vdW-DF2's also tested for a magnet, and the other methods have spin only where it found one. In a bond or a structure the slab's atoms are marked (s) and the layer's (l), and z is from the slab's highest atom under the layer alone. Atoms count as bonded within 1.22 times the sum of their covalent radii plus 0.1 Å, and hollows of different stacking aren't told apart. Wavenumbers are with the slab held still, so by the reduced mass the stretch of a bond to one of its atoms is too low, by up to about half where that atom is much the lighter. The layer is held still too, so the stretch of a heavy atom's bond to one of its light atoms can be several times too low. The layer serves as the surface. Its atoms stay near their places in the lowest arrangement found in which all touch the slab, and none of the slab's moves by over about 1.8 Å. Each energy is taken against that layer alone. Whatever the equation names is added to the whole layer. Whether such a layer would form, or last at a process's temperature, isn't tested here.", "the_layer_alone_in_rev-vdW-DF2": {"copies_by_their_bonds": {"Si to 1 Mo and 3 Si": 4, "Si to 1 Mo and 1 Si": 2, "Si to 1 Mo and 2 Si": 2, "Si to 2 Mo and 5 Si": 1}, "contacts_of_bonding_length_between_copies": {"Si–Si": 6}, "it_rebuilds_the_face": "It moves atoms of the slab by up to about 1.8 Å."}, "known_errors": ["Against 9 binding energies of H, O and small molecules on Ru, Rh and Ir, derived from measurements, the mean absolute error was 0.33 eV (29% of the mean size) in rev-vdW-DF2, 0.49 (43%) in r²SCAN+rVV10, 0.33 (29%) in optB88-vdW and 0.29 (25%) in RPBE. In rev-vdW-DF2, all of them were too strong. RPBE's error is mostly that of NH₃ and two alkanes, which it binds too weakly or not at all. In rev-vdW-DF2, 7 differences between them of over 0.2 eV (0.61 on average) were 25% off, and 100% had the right sign. So rev-vdW-DF2 missed our pass mark (0.2 eV and 25%, with differences under 50% off and 85% right in sign). Trends between faces are barely tested. No measured case had a halogen, a precursor or a large ligand, or was on Mo or a compound.", "That check is of clean faces. Among spectators only two values were checked, water's binding among O on Ru and CO's barrier to burning among O on Rh (with 0.44 of a layer, against the measured 0.5), and the mean absolute error was 0.18 eV (20% of the mean size) in rev-vdW-DF2, 0.33 (37%) in r²SCAN+rVV10, 0.18 (21%) in optB88-vdW and 0.27 (30%) in RPBE. These are too few for a pass.", "A lower arrangement may exist. A fragment that is no step's reactant has seldom had such a start.", "Of 161 random states and tops on covered faces, a search twice as long from another seed found one lower by over 0.1 eV for 29 (18%), by 1.12 eV at most, and only a higher one for 25. It found one for 1 of the 2 that had none.", "In 14 random cases with no spin in the narrower cells, VASP's r²SCAN+rVV10 gave the saddles' heights over their two ends within 0.008 eV of this program's on average (1.0% of their mean size), and 0.04 eV at worst."], "search": "The learned potential PET-MAD relaxed 32 starts, and then 16 changes to the lowest. Another learned potential relaxed the lowest again, with more starts. DFT relaxed 4 of the proposed structures.", "reaction": "HCl(g) → HCl*", "its_energy_eV": {"covered": {"rev-vdW-DF2": -0.39, "r²SCAN+rVV10": -0.42, "optB88-vdW": -0.41, "RPBE": 0.06, "range": "0.48 eV, 150% of their mean size (0.03 eV without RPBE)", "signs": "differ, but only by RPBE's"}, "clean": {"rev-vdW-DF2": -0.27, "r²SCAN+rVV10": -0.29, "optB88-vdW": -0.3, "RPBE": 0.01}}, "rise_from_the_clean_face_eV": {"rev-vdW-DF2": -0.12, "r²SCAN+rVV10": -0.13, "optB88-vdW": -0.1, "RPBE": 0.05, "range": "0.18 eV, of values near zero (0.03 eV without RPBE)", "signs": "differ, but only by RPBE's"}, "in_rev-vdW-DF2": {"bonded": "no bond to the slab", "bonded_on_the_clean_face": "no bond to the slab", "bonds_to_the_slab_Å": "none, and the nearest contact is 2.10 Å", "own_bonds_Å": {"Cl1–H2": 1.37}, "bader_charge_e": -0.15, "bader_charges_e": {"Cl1": -0.4, "H2": 0.25}, "work_function_eV": {"the_layer_alone": 4.69, "with_it": 4.86}, "wavenumbers_cm-1": "36 56 114 477 546 1795", "structure_Å": "Cl1 0.00 0.00 2.45; H2 0.66 -1.14 2.07"}, "run_times": ["a search for a fragment's layers with the learned potential PET-MAD (113 atoms): 2,237 s on 16 vCPUs (AMD EPYC).", "anneals by molecular dynamics, and relaxations with a learned potential, and not DFT (93 atoms): 83 s on one shared H100.", "relaxations with a learned potential, and not DFT, 2 runs (93 to 95 atoms): 1 to 9 s each on one shared H100.", "rev-vdW-DF2 relaxation of a slab in our DFT code, 8 runs (93 to 95 atoms): 57 to 261 s each on 16 vCPUs (AMD EPYC, Intel Xeon).", "rev-vdW-DF2 single point on a slab in our DFT code, with a search for lower electronic states, 3 runs (93 to 95 atoms): 21 to 182 s each on 16 vCPUs (AMD EPYC).", "a search for a fragment's poses with the learned potential PET-MAD (95 atoms): 192 s on 16 vCPUs (AMD EPYC).", "r²SCAN+rVV10 single point on a slab in our DFT code, with a search for lower electronic states, 2 runs (93 to 95 atoms): 89 to 340 s each on 16 vCPUs (AMD EPYC, Intel Xeon).", "optB88-vdW single point on a slab in our DFT code, with a search for lower electronic states, 2 runs (93 to 95 atoms): 38 to 112 s each on 16 vCPUs (AMD EPYC, Intel Xeon).", "RPBE single point on a slab in our DFT code, with a search for lower electronic states, 2 runs (93 to 95 atoms): 24 to 30 s each on 16 vCPUs (AMD EPYC).", "rev-vdW-DF2 force constants of an adsorbate by finite differences in our DFT code (95 atoms): 421 s on 16 vCPUs (Intel Xeon)."]}